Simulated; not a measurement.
{"formula": "BaCaMgSn2", "space_group": "I-4m2", "property": "plasma frequency and Fermi velocity", "method": {"name": "r²SCAN", "program": "The DFT code and BoltzTraP2 26.3.1", "known_error": "In our tests on 28 metals, its plasma frequencies missed the measured ones by 13% in the median and were mostly too high, most of all in the magnets Fe and FeSn, at 1.7 and 2.6 times the measured."}, "notes": ["BoltzTraP2 interpolated the bands from 330 irreducible k-points. The sums over the Fermi surface are at 300 K, without spin–orbit coupling. The plasma frequency is Drude's, unscreened. All electrons are taken to have one mean free path λ, which isn't calculated. Correlations that make electrons heavier are left out."], "caution": "Some of these results are doubtful; see the notes after them.", "values": {"plasma_frequency_eV": 1.36, "rms_fermi_velocity_1e5_m_per_s": 3.37, "resistivity_times_mean_free_path_1e-16_ohm_m2": 93.2, "lowest_plasma_frequency_eV": 1.19, "highest_plasma_frequency_eV": 1.44, "resistivity_times_mean_free_path_along_best_axis_1e-16_ohm_m2": 83.3, "resistivity_times_mean_free_path_along_worst_axis_1e-16_ohm_m2": 122}, "structure": {"cell": {"a": 5.057, "c": 12.905}, "sites": [["Ba", "2a", 0, 0, 0], ["Ca", "2c", 0, 0.5, 0.25], ["Mg", "2d", 0, 0.5, 0.75], ["Sn", "4e", 0, 0, 0.3875]], "relaxed_in": "r²SCAN", "starting_structure": "a calculated one from the Alexandria database"}, "ground_state": {"method": "r²SCAN", "program": "dft", "energy_above_hull_meV_per_atom": 89, "magnetic_order": "none"}, "notes_on_the_results": {"notes": ["The plasma frequency is 1.44 eV in the ab plane and 1.19 along c, with a root mean square of 1.36. On their own k-mesh, these sums have 0.21 states per eV and atom at the Fermi level.", "The resistivity times λ is 83.3 × 10⁻¹⁶ Ω m² in the ab plane and 122 along c, with a harmonic mean of 93.2.", "In this method it has few carriers, whose number rests on a slight overlap of the bands, so these figures are only rough."]}, "run_times": {"this_property": ["r²SCAN single point with band energies, 2 runs (5 atoms, 256 k-points): 13 s (bands at 60 k-points) and 20 s (bands at 153 k-points) on 4 vCPUs (AMD EPYC).", "r²SCAN single point with band energies, 3 runs (5 atoms, 256 k-points): from 9 s (bands at 330 k-points) to 12 s (bands at 320 k-points) on 16 vCPUs (AMD EPYC), summing to 32 s.", "BoltzTraP2, band interpolation and Boltzmann transport, 3 runs (5 atoms, 4 bands): from 3 s (60 irreducible k-points) to 3 s (330 irreducible k-points) on 4 vCPUs (Intel Xeon), summing to 9 s.", "Together these used 11 vCPU-minutes."]}}